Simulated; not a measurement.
{"formula": "C5H4LiNO3S", "space_group": "P-1", "property": "orbital make-up of the electronic states", "method": {"name": "r²SCAN+rVV10, with Löwdin's projections of the states", "program": "our DFT code", "known_error": "In our tests on 61 crystals, our DFT code and VASP agreed within 0.05 eV on a centre and 1 point on a share nine times in ten, but another choice of orbitals often changes a share by 10 to 60% of itself, and typically moves a centre by 0.1 eV, or by 0.3 for an early metal's d and 0.7 for a metal's p."}, "notes": ["Our DFT code projects the states on free atoms' orbitals, made orthogonal by Löwdin's method, and our own script averages over energy, so counts and shares are approximate.", "A shell's centre is the mean energy of the middle 80% of its filled states, over all its element's atoms, and its marks are the means around their 10% and 90% points. Its count includes its share of the bonds, so a formally empty shell has one too.", "Energies are from the valence-band top, and states are counted down to −12 eV. A shell may have gaps between its marks, so its centre is a mean and needn't be a level. Weight in a distant band can pull a mark far out, and the centre too.", "The shares of the highest filled and the lowest empty state are means over any states that are degenerate with them. Those within 0.3 eV can differ, since a flatter band nearby can outweigh that state.", "The rest of the states lies in shells that aren't named, such as most elements' outer s, or in no orbital, as between the atoms. Most metals' empty p shells aren't projected on, so their neighbours' counts and shares take in part of that weight.", "The remaining notes are on the crystal's structure and ground state.", "The gap in r²SCAN+rVV10 is typically 20 to 30% too narrow, by our tests."], "caution": "Some of these results are doubtful; see the notes after them.", "structure": {"cell": {"a": 7.587, "b": 8.715, "c": 10.212, "alpha": 80.5, "beta": 72.17, "gamma": 82.03}, "sites": [["Li", "2i", 0.0505, 0.1727, 0.1116], ["Li", "2i", 0.1229, 0.3202, 0.6238], ["C", "2i", 0.2705, 0.947, 0.4072], ["C", "2i", 0.2624, 0.4303, 0.905], ["C", "2i", 0.2994, 0.798, 0.4744], ["C", "2i", 0.3935, 0.7096, 0.1], ["C", "2i", 0.4072, 0.5644, 0.1785], ["C", "2i", 0.399, 0.0525, 0.6812], ["C", "2i", 0.425, 0.0236, 0.3294], ["C", "2i", 0.4163, 0.5066, 0.825], ["C", "2i", 0.445, 0.2233, 0.9787], ["C", "2i", 0.4802, 0.7307, 0.4596], ["O", "2i", 0.0376, 0.7123, 0.196], ["O", "2i", 0.0398, 0.2631, 0.483], ["O", "2i", 0.0631, 0.7467, 0.7169], ["O", "2i", 0.1655, 0.8151, 0.9544], ["O", "2i", 0.1827, 0.5302, 0.5818], ["O", "2i", 0.171, 0.9632, 0.1346], ["N", "2i", 0.2749, 0.2912, 0.9819], ["N", "2i", 0.3714, 0.1971, 0.6175], ["H", "2i", 0.1321, 1.0021, 0.4138], ["H", "2i", 0.1237, 0.4821, 0.9059], ["H", "2i", 0.2827, 0.5099, 0.2402], ["H", "2i", 0.2756, -0.0032, 0.7435], ["H", "2i", 0.4081, 0.1409, 0.277], ["H", "2i", 0.3951, 0.6201, 0.7675], ["H", "2i", 0.4512, 0.1108, 0.0419], ["H", "2i", 0.5072, 0.6142, 0.5102], ["S", "2i", 0.1107, 0.6942, 0.5808], ["S", "2i", 0.1737, 0.8084, 0.0965]], "relaxed_in": "r²SCAN+rVV10", "starting_structure": "a measured one from the Crystallography Open Database"}, "values": {"filled_shells": {"C 2p": {"electrons_per_atom": 2.9, "centre_eV": -4.22, "lower_mark_eV": -9.3, "upper_mark_eV": -0.4}, "O 2p": {"electrons_per_atom": 4.9, "centre_eV": -2.57, "lower_mark_eV": -6.2, "upper_mark_eV": -0.3}, "N 2p": {"electrons_per_atom": 3.7, "centre_eV": -3.04, "lower_mark_eV": -9.0, "upper_mark_eV": -0.3}, "H 1s": {"electrons_per_atom": 0.7, "centre_eV": -5.23, "lower_mark_eV": -9.6, "upper_mark_eV": -2.3}, "S 3p": {"electrons_per_atom": 1.5, "centre_eV": -6.31, "lower_mark_eV": -10.1, "upper_mark_eV": -3.9}}, "shares_within_0.3_eV_of_the_valence_band_top_percent": {"O 2p": 54, "C 2p": 35, "N 2p": 8, "H 1s": 1, "the rest": 2}, "shares_within_0.3_eV_of_the_conduction_band_bottom_percent": {"C 2p": 71, "N 2p": 21, "O 2p": 2, "S 3p": 1, "the rest": 5}, "shares_of_the_highest_filled_state_percent": {"C 2p": 57, "O 2p": 39, "N 2p": 3, "the rest": 1}, "shares_of_the_lowest_empty_state_percent": {"C 2p": 73, "N 2p": 17, "O 2p": 2, "S 3p": 1, "H 1s": 1, "the rest": 6}}, "ground_state": {"method": "r²SCAN+rVV10", "program": "our DFT code", "energy_above_hull_meV_per_atom": 225, "magnetic_order": "none"}, "notes_on_the_results": {"notes": ["What a shell has below the lowest energy that is counted, as in the 2s bands of N, O and F, is left out, so its count can be short. That limit may run through a band here, so the marks and centres of S 3p may depend on it."]}, "run_times": {"this_property": ["Our DFT code, r²SCAN+rVV10 single point with density of states (60 atoms, 36 k-points, 336-point k-mesh for the density of states): 3.3 min on 16 vCPUs (AMD EPYC)."]}}